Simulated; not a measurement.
{"formula": "Bi4Ir6O19", "space_group": "I23", "property": "magnetic ground state among collinear orders", "method": {"name": "r²SCAN", "program": "The DFT code, and the DFT code for spin–orbit coupling, in r²SCAN's locally collinear form", "known_error": "On oxides and halides that come out as metals without a U in our tests, it told rightly whether a magnet has a net moment or is an antiferromagnet in 25 of 44, and gave moments to 32 of 38 that have no magnetic order. Its competing phases and elements may have used one too. Put on one zero, their energies agreed within 0.13 meV per atom in nine of ten, but about one magnetic run in fifty ended in another state."}, "notes": ["The moments are spins alone, and a site's is that within a sphere whose radius is about 0.4 of its atom's shortest bond. That holds only a third to three quarters of a 4d or 5d ion's spin.", "A label such as O2 counts that element's sites, in the structure's order.", "The values with spin–orbit coupling rest on a further run, with no atom moved and the spins started along c. All the others leave it out.", "Without a U, r²SCAN can turn an insulating oxide or halide with moments into a metal.", "The magnetic orders were compared without spin–orbit coupling, which is strong on Ir, and can change which is lowest.", "r²SCAN can give a metal moments that are too large, or that the real one lacks, and can choose the wrong order."], "caution": "Some of these results are doubtful; see the notes after them.", "values": {"magnetic_order": "ferrimagnetic", "kind_of_order_is_decided_in_this_method": null, "net_moment_μB_per_formula_unit": 1.67, "magnetisation_T": 0.053, "site_moments_μB": {"Ir": [0.48, 0.39, -0.46], "O2": [0.08, -0.08], "O3": [0.09, 0.0, -0.03]}, "spin_polarisation_at_fermi_level_percent": -9, "with_spin_orbit": {"sizes_of_spin_moments_μB": {"Ir": {"from": 0.3, "to": 0.36}}, "net_spin_moment_μB_per_formula_unit": 1.18}, "without_it_on_the_same_k_points": {"sizes_of_spin_moments_μB": {"Ir": {"from": 0.39, "to": 0.49}}, "net_spin_moment_μB_per_formula_unit": 1.64}, "list_of_orders": [{"order": "the ground state's order (spins opposed in none of the Ir–Ir pairs at 2.67 Å, 2/3 at 3.43 Å and 2/3 at 5.65 Å)", "energy_meV_per_magnetic_atom": -9.8}, {"order": "spins opposed in none of the Ir–Ir pairs at 2.67 Å, 1/3 at 3.43 Å and 2/3 at 5.65 Å", "energy_meV_per_magnetic_atom": -8.0}, {"order": "parallel spins", "energy_meV_per_magnetic_atom": 0}, {"order": "spins opposed in none of the Ir–Ir pairs at 2.67 Å, all at 3.43 Å and none at 5.65 Å", "energy_meV_per_magnetic_atom": 2.8}]}, "structure": {"cell": {"a": 8.994}, "sites": [["Bi", "8c", 0.1531, 0.1531, 0.1531], ["Ir", "12e", 0.1488, 0.5, 0], ["O", "2a", 0, 0, 0], ["O", "12d", 0.3256, 0, 0], ["O", "24f", 0.0116, 0.2834, 0.6662]], "relaxed_in": "r²SCAN", "starting_structure": "a calculated one from the Alexandria database"}, "ground_state": {"method": "r²SCAN", "program": "The DFT code, and the DFT code for spin–orbit coupling, in r²SCAN's locally collinear form", "energy_above_hull_meV_per_atom": 99}, "notes_on_the_results": {"notes": ["By their coarse meshes of k-points, the list's energies can be several meV off.", "The polarisation is averaged over about 0.1 eV, and is negative since it favours the minority spin.", "Spins are parallel out to 2.68 Å, and opposed in 2/3 of the Ir–Ir pairs at 3.43 Å.", "This is the lowest state found from 11 collinear starts. The list's distances and energies, per Ir, are from rougher runs with fewer k-points, on the structure relaxed from parallel spins. With the two compared states relaxed and with the full k-points, this state lies 9.9 meV per Ir below parallel spins. The list leaves out further states, from +6.3 up.", "Spin–orbit coupling takes the ground state's density of states at the Fermi level from 0.21 to 0.27 per eV per atom.", "The run with the coupling was started afresh, and also from larger moments. The starts ended within 0.1 meV per atom of each other, and the first is given.", "With spin–orbit coupling, Ir's spin density can point many ways within each atom, and r²SCAN has no unique form for that. The run with it takes the locally collinear form, which follows the spin's direction at each point. The gap and Ir's spin can depend strongly on that choice, and on the code. The projected form, which is the DFT code's default and takes only the spin along one axis, tends to give narrower gaps, and the multicollinear form wider ones. None is known to be the most accurate.", "The integral of the spin density's size, whatever its direction, is 4.14 μB per formula unit with the coupling and 5.43 without it."]}}